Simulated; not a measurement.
{"formula": "ScMgZr2C", "space_group": "P4/mmm", "property": "plasma frequency and Fermi velocity", "method": {"name": "r²SCAN", "program": "The DFT code and BoltzTraP2 26.3.1", "known_error": "In our tests on 28 metals, its plasma frequencies missed the measured ones by 13% in the median and were mostly too high, most of all in the magnets Fe and FeSn, at 1.7 and 2.6 times the measured."}, "notes": ["BoltzTraP2 interpolated the bands from 200 irreducible k-points. The sums over the Fermi surface are at 300 K, without spin–orbit coupling. The plasma frequency is Drude's, unscreened. All electrons are taken to have one mean free path λ, which isn't calculated. Correlations that make electrons heavier are left out."], "values": {"plasma_frequency_eV": 3.09, "rms_fermi_velocity_1e5_m_per_s": 3.92, "resistivity_times_mean_free_path_1e-16_ohm_m2": 20.6, "lowest_plasma_frequency_eV": 2.86, "highest_plasma_frequency_eV": 3.21, "resistivity_times_mean_free_path_along_best_axis_1e-16_ohm_m2": 19.3, "resistivity_times_mean_free_path_along_worst_axis_1e-16_ohm_m2": 23.6}, "structure": {"cell": {"a": 4.607, "c": 4.573}, "sites": [["Sc", "1a", 0, 0, 0], ["Mg", "1c", 0.5, 0.5, 0], ["Zr", "2e", 0, 0.5, 0.5], ["C", "1b", 0, 0, 0.5]], "relaxed_in": "r²SCAN", "starting_structure": "a calculated one from the Alexandria database"}, "ground_state": {"method": "r²SCAN", "program": "dft", "energy_above_hull_meV_per_atom": 61, "magnetic_order": "none"}, "notes_on_the_results": {"notes": ["The plasma frequency is 3.21 eV in the ab plane and 2.86 along c, with a root mean square of 3.09. On their own k-mesh, these sums have 0.46 states per eV and atom at the Fermi level.", "The resistivity times λ is 19.3 × 10⁻¹⁶ Ω m² in the ab plane and 23.6 along c, with a harmonic mean of 20.6."]}, "run_times": {"this_property": ["r²SCAN single point with band energies, 3 runs (5 atoms, 432 k-points): from 7 s (bands at 80 k-points) to 11 s (bands at 200 k-points) on 4 vCPUs (AMD EPYC), summing to 28 s.", "BoltzTraP2, band interpolation and Boltzmann transport, 2 runs (5 atoms, 5 bands): 5 s (80 irreducible k-points) and 5 s (200 irreducible k-points) on 4 vCPUs (AMD EPYC).", "Together these used 2.5 vCPU-minutes."]}}